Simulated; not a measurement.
{"formula": "Ti2Rh", "space_group": "I4/mmm", "property": "lattice thermal conductivity", "of": {"temperature_K": 300}, "method": {"name": "the phonons' Boltzmann equation with three-phonon, four-phonon and isotope scattering but none by electrons, and wave-like tunnelling between branches, on forces from r²SCAN", "program": "The DFT code, phono3py 4.13 and FourPhonon 1.3, with our own scripts for the force constants", "known_error": "In our test on six metals, against the lattice's part in published calculations that have the electrons' scattering, three came within 15% and three were about 2 to 4 times too high, and four carbides and nitrides that we checked for their high values were 4 to 9 times too high."}, "notes": ["The conductivity is a mean over directions, for the perfect lattice as it is at 0 K, whether or not that survives to this temperature.", "The force constants were fitted to the forces in 88 randomly displaced supercells, without the long-range forces of Born charges, which need a gap.", "In r²SCAN the crystal has no gap, or one of under 0.1 eV. Heat that electrons carry, which is most of a good metal's, is left out, and so is their scattering of phonons. In our test, InAs, InSb and black phosphorus, whose calculated gaps are under 0.1 eV, came within 13% of their measured conductivities. Cu, TiC and θ-TaN came within 15% of the lattice's part in published calculations that have that scattering, but W was 4 times as high. Al was about 2 to 3.5 times as high as published even without it.", "The strongest bonds set the cubic forces' share, which says little of a loosely held atom.", "The carriers' medians are weighted by the heat that each mode carries, and that of the free path needn't be the product of the other two. These medians follow whichever modes still carry the heat, so more scattering can raise them.", "Branches are counted from the lowest at each wavevector.", "The phonons' mesh has 6,174 wavevectors, and a listed mode's share of the heat is that of all its equivalent wavevectors together. The modes nearest Γ also stand for the longer waves that the mesh misses, so their shares, and those of the lowest frequencies, depend on the mesh.", "The grains' walls are taken to scatter every phonon.", "The heat capacity and the diffusivity too are the vibrations' alone.", "The supercells' electrons are smeared by 0.2 eV, which weakens any anomaly that comes from the Fermi surface.", "Wavevectors q are in the reciprocal axes of the conventional cell."], "values": {"conductivity_W_per_m_K": 28, "conductivity_by_axis_W_per_m_K": {"a": 33, "b": 33, "c": 18}, "isotopically_pure_conductivity_W_per_m_K": 31, "conductivity_in_100_nm_grains_W_per_m_K": 19, "lattice_thermal_diffusivity_mm2_per_s": 11, "isochoric_heat_capacity_MJ_per_m3_K": 2.49, "heat_carriers": {"median_free_path_nm": 33, "median_speed_km_per_s": 2.7, "median_lifetime_ps": 13, "percent_of_heat_capacity_that_carries_half_the_heat": 7.4}, "frequency_below_which_heat_is_carried_cm-1": {"50%": 123, "90%": 235}, "percent_of_heat_by_frequency_cm-1": {"0 to 50": 17, "50 to 100": 22, "100 to 150": 25, "150 to 200": 13, "200 to 250": 17, "250 to 300": 5, "over 300": 1}, "percent_of_heat_by_branch": {"1": 22, "2": 23, "3": 21, "4": 9, "5": 9, "6": 9, "7 to 9": 7}, "modes_that_carry_the_most_heat": [{"branch": 3, "at": "q = (1/21, 0, 0)", "equivalent_wavevectors": 4, "frequency_cm-1": 33, "speed_km_per_s": 6.2, "lifetime_ps": 130, "percent_of_heat": 2.2}, {"branch": 3, "at": "q = (0, 0, 1/7)", "equivalent_wavevectors": 2, "frequency_cm-1": 28, "speed_km_per_s": 5.8, "lifetime_ps": 290, "percent_of_heat": 1.9}, {"branch": 3, "at": "q = (1/21, 0, 1/7)", "equivalent_wavevectors": 8, "frequency_cm-1": 45, "speed_km_per_s": 6.2, "lifetime_ps": 64, "percent_of_heat": 1.7}, {"branch": 1, "at": "q = (1/21, 0, 1/7)", "equivalent_wavevectors": 8, "frequency_cm-1": 23, "speed_km_per_s": 3.1, "lifetime_ps": 140, "percent_of_heat": 1.0}, {"branch": 1, "at": "q = (1/21, 0, 0)", "equivalent_wavevectors": 4, "frequency_cm-1": 17, "speed_km_per_s": 3.3, "lifetime_ps": 210, "percent_of_heat": 1.0}, {"branch": 3, "at": "q = (1/21, 1/21, 1/7)", "equivalent_wavevectors": 8, "frequency_cm-1": 55, "speed_km_per_s": 5.9, "lifetime_ps": 38, "percent_of_heat": 0.8}, {"branch": 2, "at": "q = (1/21, 0, 1/7)", "equivalent_wavevectors": 8, "frequency_cm-1": 25, "speed_km_per_s": 3.5, "lifetime_ps": 96, "percent_of_heat": 0.8}, {"branch": 2, "at": "q = (1/21, 0, 0)", "equivalent_wavevectors": 4, "frequency_cm-1": 18, "speed_km_per_s": 3.6, "lifetime_ps": 130, "percent_of_heat": 0.7}], "heat_capacity_weighted_anharmonic_linewidth_percent_of_frequency": 0.3, "cubic_forces_at_classical_thermal_displacements_percent_of_harmonic": 10, "four_phonon_percent_of_heat_carrying_phonons_scattering": 4, "tunnelling_percent_of_conductivity": 0}, "structure": {"cell": {"a": 3.049, "c": 9.808}, "sites": [["Ti", "4e", 0, 0, 0.3384], ["Rh", "2a", 0, 0, 0]], "relaxed_in": "r²SCAN", "starting_structure": "a calculated one from the Materials Project"}, "ground_state": {"method": "r²SCAN", "program": "dft", "energy_above_hull_meV_per_atom": 0, "magnetic_order": "none"}, "notes_on_the_results": {"notes": ["The conductivity would be 6% higher without four-phonon scattering, and 7% lower in the relaxation-time approximation.", "Our own correction for the longest sound waves, which phono3py's mesh samples poorly, gives 5% of the conductivity.", "A separate calculation of its harmonic spectrum, by frozen waves, found no imaginary mode at its own wavevectors."]}, "run_times": {"this_property": ["Drawing of randomly displaced supercells: 1 s on 4 vCPUs (AMD EPYC).", "r²SCAN single point, 86 runs: from 12 s (21 atoms, 60 k-points) to 2.2 min (30 atoms, 100 k-points) on 16 vCPUs, summing to 46 min.", "r²SCAN single point, 6 runs (18 atoms, 60 k-points): 26 to 55 s each on 4 vCPUs, summing to 3.6 min.", "phono3py and FourPhonon, phonon Boltzmann transport with three-phonon scattering and randomly sampled four-phonon processes, after a fit of force constants to given forces (3 atoms, 6,174 three-phonon q-points): 4.4 min on 16 vCPUs (AMD EPYC).", "Together these used 14 vCPU-hours."]}}